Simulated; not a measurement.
{"formula": "SrSO4", "space_group": "Pnma", "property": "relaxed structure and ground state", "method": {"name": "BEEF-vdW", "program": "VASP 6.6.1", "in_general": "The crystal is relaxed with density functional theory in VASP, a plane-wave PAW code, using BEEF-vdW, a nonlocal van der Waals functional that was trained on molecules, solids and surfaces, with spin. DFT starts from a learned potential's guess (PET-MAD or PET-OMat) where that lies near the starting structure, and from the starting structure too where the guess goes far. A few collinear magnetic orders are tried wherever a moment survives, and the relaxation keeps the starting symmetry unless such an order lowers it. All this is at 0 K, for perfectly ordered crystals, without zero-point energy, spin–orbit coupling or a Hubbard U. VASP gives the energies, forces and stresses, and our own optimiser moves the atoms and the cell, with the stress corrected for the finite cutoff."}, "structure": {"cell": {"a": 8.494, "b": 5.498, "c": 7.023}, "sites": [["Sr", "4c", 0.1851, 0.25, 0.1584], ["S", "4c", 0.0605, 0.25, 0.6828], ["O", "4c", 0.1911, 0.25, 0.542], ["O", "4c", 0.4046, 0.25, 0.9088], ["O", "8d", 0.0758, 0.0289, 0.8074]], "relaxed_in": "BEEF-vdW", "starting_structure": "a measured one from the Crystallography Open Database", "before_relaxation": {"space_group": "Pnma", "cell": {"a": 8.355, "b": 5.346, "c": 6.867}, "sites": [["Sr", "4c", 0.1839, 0.25, 0.1582], ["S", "4c", 0.062, 0.25, 0.685], ["O", "4c", 0.1929, 0.25, 0.5418], ["O", "4c", 0.4048, 0.25, 0.9077], ["O", "8d", 0.0778, 0.0256, 0.8107]]}}, "values": {"volume_Å3_per_atom": 13.67, "density_g_per_cm3": 3.72, "formation_energy_eV_per_atom": -2.23, "band_gap_eV": 6.13, "least_direct_gap_eV": 6.2, "magnetic_order": "none"}, "measured": ["Measured at an unlisted temperature: a = 8.355 Å, b = 5.346 Å and c = 6.867 Å (Jacobsen et al., The Canadian Mineralogist 36, 1053, 1998; COD 9004483). The relaxed volume is 6.9% larger. In the measured cell, the relaxed fractional coordinates put every atom within 0.04 Å of its measured place."], "notes_on_the_results": {"notes": ["Relaxed SrSO₄: space group Pnma, 24 atoms in the primitive cell, 13.67 Å³ per atom, 3.72 g/cm³", "Neighbours: Sr has 10 O at 2.56 to 3.05 Å [2 more O at 3.35 Å]. S has 4 O (1 at 1.47, 1 at 1.49 and 2 at 1.50 Å). O1 has 1 S at 1.49 Å and 3 Sr (1 at 2.69 and 2 at 3.05 Å). O2 has 1 S at 1.47 Å and 1 Sr at 2.56 Å. O3 has 1 S at 1.50 Å and 3 Sr (1 at 2.71, 1 at 2.75 and 1 at 2.90 Å).", "Formation energy: −2.230 eV per atom, from fcc Sr (space group Fm-3m), orthorhombic S₈ (space group Fddd) and O₂ molecules.", "Magnetism: no moments survive from a start with parallel spins.", "Band gap (BEEF-vdW): 6.13 eV, indirect, from a point near k = (0, 0, 0.33) to Γ. At their nearest, the two edges' k-points lie 0.30 Å⁻¹ apart. The least direct gap is 6.20 eV, at Γ. Here k is in the reciprocal axes of the conventional cell."]}, "run_times": {"this_calculation": ["VASP, BEEF-vdW single point, 2 runs (24 atoms): 76 s (16 k-points, spin-polarised, light settings) and 2.5 min (72 k-points) on 32 vCPUs.", "The learned potential PET-OMat, finite-difference Hessian to precondition DFT's relaxation (24 atoms): 10 s on 4 vCPUs (AMD EPYC).", "VASP, BEEF-vdW relaxation (24 atoms, 16 k-points, 4 steps): 12 min on 32 vCPUs (AMD EPYC).", "VASP, BEEF-vdW single point with band energies (24 atoms, 36 k-points, bands at 94 k-points): 8.0 min on 32 vCPUs (AMD EPYC).", "Together these used 13 vCPU-hours."]}}